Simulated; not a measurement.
{"formula": "DyScSb", "space_group": "P4/nmm", "property": "plasma frequency and Fermi velocity", "method": {"name": "r²SCAN+rVV10", "program": "Our DFT code and BoltzTraP2 26.3.1", "known_error": "In our tests on 28 metals, its plasma frequencies missed the measured ones by 13% in the median and were mostly too high, most of all in the magnets Fe and FeSn, at 1.7 and 2.6 times the measured."}, "notes": ["BoltzTraP2 interpolated the bands from 324 irreducible k-points. The sums over the Fermi surface are at 300 K, without spin–orbit coupling. The plasma frequency is Drude's, unscreened. All electrons are taken to have one mean free path λ, which isn't calculated. Correlations that make electrons heavier are left out.", "These are the figures of the magnetic order that is given, and can change much with that order.", "The remaining notes are on the crystal's structure and ground state.", "Dy is calculated as trivalent, with its 4f electrons held in the core, so their moment and levels are left out. Its PAW file is pslibrary's, regenerated with an added f projector that was set by agreement with VASP.", "The ground state's values with spin–orbit coupling are our DFT code's without it, plus the changes that VASP finds in r²SCAN, since our DFT code can't add it with our PAW files that hold 4f electrons in the core."], "caution": "The crystal's structure or ground state is in some doubt; see the notes after the results.", "values": {"plasma_frequency_eV": 2.98, "rms_fermi_velocity_1e5_m_per_s": 3.69, "resistivity_times_mean_free_path_1e-16_ohm_m2": 21.3, "lowest_plasma_frequency_eV": 1.69, "highest_plasma_frequency_eV": 3.45, "resistivity_times_mean_free_path_along_best_axis_1e-16_ohm_m2": 16.1, "resistivity_times_mean_free_path_along_worst_axis_1e-16_ohm_m2": 60.2, "spin_polarisation_of_current_percent": 1}, "structure": {"origin_choice": 2, "cell": {"a": 4.31, "c": 8.141}, "sites": [["Dy", "2c", 0.25, 0.25, 0.3498], ["Sc", "2a", 0.75, 0.25, 0], ["Sb", "2c", 0.25, 0.25, 0.7342]], "relaxed_in": "r²SCAN+rVV10", "starting_structure": "a calculated one from the Materials Project"}, "ground_state": {"method": "r²SCAN+rVV10", "program": "our DFT code", "energy_above_hull_meV_per_atom": 0, "magnetic_order_without_4f_moments": "ferromagnetic", "kind_of_order_is_decided_in_this_method": false}, "notes_on_the_results": {"notes": ["The plasma frequency is 3.45 eV in the ab plane and 1.69 along c, with a root mean square of 2.98.", "The resistivity times λ is 16.1 × 10⁻¹⁶ Ω m² in the ab plane and 60.2 along c, with a harmonic mean of 21.3.", "The mean plasma frequency is 2.12 eV for the majority spin and 2.10 eV for the minority spin, which add in squares. In these sums the two spins have 0.40 and 0.23 states per eV and atom, with root-mean-square velocities of 3.31 and 4.25 × 10⁵ m/s. With one relaxation time, the current's spin polarisation is 1%, in favour of the majority spin.", "The remaining notes are on the crystal's structure and ground state.", "Learned potentials relaxed some other structures of this formula and put them higher, and DFT didn't calculate them, so one may still be lower.", "The magnetic order is undecided, since the lowest states are too close to rank with confidence. DFT often gives a metal weak moments, outside its 4f shells, that the real one lacks, so this one's may not be real."]}, "run_times": {"this_property": ["Our DFT code, r²SCAN+rVV10 single point with band energies, 5 runs (6 atoms, 576 k-points, spin-polarised): from 11 s (bands at 60 k-points) to 32 s (bands at 320 k-points) on 16 vCPUs, summing to 98 s.", "BoltzTraP2, band interpolation and Boltzmann transport, 3 runs (6 atoms, 9 bands): from 4 s (60 irreducible k-points) to 4 s (324 irreducible k-points) on 4 vCPUs (Intel Xeon), summing to 12 s.", "Together these used 27 vCPU-minutes."]}}